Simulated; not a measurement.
{"formula": "Sr(BF4)2", "space_group": "C2/m", "property": "band gap", "method": {"name": "HSE06, without phonons or spin–orbit coupling, but for the values that name the coupling", "program": "dft"}, "notes": ["Coordinates of k are in the reciprocal axes of the conventional cell."], "structure": {"cell": {"a": 11.887, "b": 4.893, "c": 4.644, "beta": 111.22}, "sites": [["Sr", "2a", 0, 0, 0], ["B", "4i", 0.3468, 0, 0.3965], ["F", "4i", 0.2219, 0, 0.3138], ["F", "4i", 0.4026, 0, 0.7223], ["F", "8j", 0.1165, 0.2657, 0.7176]], "relaxed_in": "r²SCAN", "starting_structure": "a calculated one from the Alexandria database"}, "values": {"band_gap_eV": 10.7, "gap_type": "indirect", "valence_top_at": "zone-boundary point k = (1, 0, −0.5)", "conduction_bottom_at": "Γ", "least_direct_gap_eV": 10.76, "least_direct_gap_at": "Γ", "band_gap_with_spin_orbit_eV": 10.7}, "ground_state": {"method": "r²SCAN", "program": "dft", "energy_above_hull_meV_per_atom": 11, "band_gap_eV": 9.23, "magnetic_order": "none"}, "notes_on_the_results": {"notes": ["Spin–orbit coupling doesn't change the gap in r²SCAN on this structure, and so is taken not to change HSE06's.", "The remaining notes are on the crystal's structure and ground state.", "The crystal lies 11 meV per atom above another structure of this formula, in space group Pbca."], "on_the_method": {"known_error": "In our tests on 19 halides to which it gave over 6 eV, HSE06 was 2 eV narrower than the measured gap on average."}}, "run_times": {"this_property": ["HSE06 single point with band energies (11 atoms, 48 k-points, bands at 3 k-points): 9 s on 16 vCPUs (AMD EPYC).", "r²SCAN+SOC single point with band energies (11 atoms, 75 k-points, with a search for the band edges over many further k-points): 8 s on 16 vCPUs (AMD EPYC).", "Together these used 4.5 vCPU-minutes.", "Of these, the runs added for a study of the band edges with spin–orbit coupling (methods run: r²SCAN+SOC) used 2.1 vCPU-minutes.", "A calculation may also rest on runs that weren't added for it."]}}